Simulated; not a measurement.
{"material": "amorphous La₀.₈Sm₀.₂O₁.₅ on 4H-SiC", "family": "amorphous insulators on GaN and silicon carbide", "design": {"channel": "4H-SiC", "host": "La", "guest": "Sm", "share": 0.2, "nitrogen": 0}, "what": "one periodic stack of partly crystallised La₀.₈Sm₀.₂O₁.₅ and 4H-SiC(0001), with two interfaces", "formula": "La27Sm7C120H24O63Si120", "method": "Quenched from the melt with the learned potential PET-MAD, and partly relaxed in r²SCAN (our DFT code) with the channel's inner planes held. The barriers use this stack's line-up, HSE06 edges for the channel, and dielectric-dependent PBE0 edges for the vibrating glass. The channel is two mirrored halves, whose backs are capped with hydrogen and face each other across a gap.", "check_against_measurements": {"summary": "Barriers for holes were compared with 18 photoemission values from three groups, mostly of simple oxides on GaN. A change of insulator within one group's values was 0.63 eV off, against 1.03 eV for predicting no change, but among the metal oxides alone it was hardly better than predicting no change. Barriers for electrons failed the same check (1.6 eV off, no better than no change), and oxynitrides, the interface's own dipole and the other properties are unchecked.", "properties": {"barrier for holes": {"bar": "missed, with an error in a change of 0.63 eV, where 0.5 was allowed and predicting no change gives 1.03", "least_change_taken_as_resolved": "0.65 eV"}}, "failed": {"barrier for electrons": "an error in a change of 1.63 eV, against a bar of 0.50 and 1.60 for predicting no change"}}, "known_limit": "Against 12 measured cases on GaN and SiC, ten of this method's conduction edges were within about 0.8 eV, as often high as low. MgO's was about 3 eV too low, and that of an oxide of Al and Ti 1.5 eV too high. So a change in the barrier for electrons between insulators was no better than predicting none. Where our DFT code holds a lanthanide's 4f shell in the core, it uses pslibrary's PAW files with an added f projector. That projector was set by agreement with VASP, so a repeat in VASP isn't wholly independent.", "caveats": ["The learned potential treated Sm as Y. DFT has Sm with its 4f shell in the core, so the edges leave out any 4f levels.", "By our own rule, a cell is partly crystallised if its cations' strongest Bragg peak is over half a perfect crystal's. Glassy ones have 0.15 to 0.4 of it, and some lie between.", "The hybrid's gaps of these glasses can miss those of real films by about 2 eV either way. Silica's is 9.9 eV against a measured 8.9 (Afanas'ev and Stesmans, 2000), and MgO's barriers on GaN are 2.3 eV for holes and 0.1 for electrons, against a measured 1.2 and 2.8 (Supardan and colleagues, 2019)."], "caution": "Some of these results are doubtful; see the notes after them.", "quench_ps": 13.8, "partly_crystallised": true, "strongest_bragg_peak_of_the_cations": 0.528, "barriers_ev": {"electrons": 0.72, "holes": 1.412}, "r2scan_gap_at_one_k_point_ev": 1.713, "largest_force_left_ev_angstrom": 0.095, "structure_from_learned_potential": {"lattice_angstrom": [[9.228, 5.328, 0.0], [-9.228, 5.328, 0.0], [0.0, 0.0, 45.927]], "sites_fractional": [["Si", 0.9978, 0.4977, 0.597], ["Si", 0.165, 0.8309, 0.5981], ["Si", 0.0017, 0.9985, 0.5978], ["Si", 0.1653, 0.3338, 0.5973], ["Si", 0.3372, 0.6681, 0.5988], ["Si", 0.3357, 0.1759, 0.5964], ["Si", 0.5042, 0.502, 0.5913], ["Si", 0.6687, 0.8338, 0.598], ["Si", 0.4998, 0.0032, 0.599], ["Si", 0.6649, 0.3355, 0.5965], ["Si", 0.8333, 0.6638, 0.5961], ["Si", 0.8336, 0.1682, 0.5983], ["C", 0.1689, 0.6659, 0.5842], ["C", 0.3323, 0.0026, 0.5845], ["C", 0.1655, 0.1678, 0.5831], ["C", 0.3332, 0.501, 0.5832], ["C", 0.5011, 0.8351, 0.5844], ["C", 0.5013, 0.3345, 0.5809], ["C", 0.6698, 0.6704, 0.582], ["C", 0.8348, 0.0009, 0.5842], ["C", 0.6665, 0.1675, 0.5838], ["C", 0.8333, 0.4987, 0.5823], ["C", 0.0006, 0.8324, 0.5832], ["C", 0.9999, 0.3329, 0.5831], ["Si", 0.1673, 0.6667, 0.5426], ["Si", 0.3331, 0.0003, 0.5427], ["Si", 0.1659, 0.1665, 0.5421], ["Si", 0.3331, 0.5003, 0.5418], ["Si", 0.5, 0.8339, 0.5428], ["Si", 0.5003, 0.3332, 0.5407], ["Si", 0.6673, 0.6676, 0.5413], ["Si", 0.8335, 0.0003, 0.5427], ["Si", 0.6666, 0.1665, 0.5425], ["Si", 0.8335, 0.4996, 0.5417], ["Si", 0.0004, 0.8334, 0.5422], ["Si", 0.9996, 0.3328, 0.5422], ["C", 0.1667, 0.5, 0.5283], ["C", 0.3333, 0.8333, 0.5283], ["C", 0.1667, 1.0, 0.5283], ["C", 0.3333, 0.3333, 0.5283], ["C", 0.5, 0.6667, 0.5283], ["C", 0.5, 0.1667, 0.5283], ["C", 0.6667, 0.5, 0.5283], ["C", 0.8333, 0.8333, 0.5283], ["C", 0.6667, 1.0, 0.5283], ["C", 0.8333, 0.3333, 0.5283], ["C", 0.0, 0.6667, 0.5283], ["C", 0.0, 0.1667, 0.5283], ["Si", 0.1667, 0.5, 0.487], ["Si", 0.3333, 0.8333, 0.487], ["Si", 0.1667, 1.0, 0.487], ["Si", 0.3333, 0.3333, 0.487], ["Si", 0.5, 0.6667, 0.487], ["Si", 0.5, 0.1667, 0.487], ["Si", 0.6667, 0.5, 0.487], ["Si", 0.8333, 0.8333, 0.487], ["Si", 0.6667, 1.0, 0.487], ["Si", 0.8333, 0.3333, 0.487], ["Si", 0.0, 0.6667, 0.487], ["Si", 0.0, 0.1667, 0.487], ["C", 0.1667, 0.6667, 0.4733], ["C", 0.3333, 0.0, 0.4733], ["C", 0.1667, 0.1667, 0.4733], ["C", 0.3333, 0.5, 0.4733], ["C", 0.5, 0.8333, 0.4733], ["C", 0.5, 0.3333, 0.4733], ["C", 0.6667, 0.6667, 0.4733], ["C", 0.8333, 0.0, 0.4733], ["C", 0.6667, 0.1667, 0.4733], ["C", 0.8333, 0.5, 0.4733], ["C", 0.0, 0.8333, 0.4733], ["C", 0.0, 0.3333, 0.4733], ["Si", 0.1667, 0.6667, 0.4322], ["Si", 0.3333, 0.0, 0.4322], ["Si", 0.1667, 0.1667, 0.4322], ["Si", 0.3333, 0.5, 0.4322], ["Si", 0.5, 0.8333, 0.4322], ["Si", 0.5, 0.3333, 0.4322], ["Si", 0.6667, 0.6667, 0.4322], ["Si", 0.8333, 0.0, 0.4322], ["Si", 0.6667, 0.1667, 0.4322], ["Si", 0.8333, 0.5, 0.4322], ["Si", 0.0, 0.8333, 0.4322], ["Si", 0.0, 0.3333, 0.4322], ["C", 1.0, 0.5, 0.4186], ["C", 0.1667, 0.8333, 0.4186], ["C", 0.0, 0.0, 0.4186], ["C", 0.1667, 0.3333, 0.4186], ["C", 0.3333, 0.6667, 0.4186], ["C", 0.3333, 0.1667, 0.4186], ["C", 0.5, 0.5, 0.4186], ["C", 0.6667, 0.8333, 0.4186], ["C", 0.5, 1.0, 0.4186], ["C", 0.6667, 0.3333, 0.4186], ["C", 0.8333, 0.6667, 0.4186], ["C", 0.8333, 0.1667, 0.4186], ["Si", 1.0, 0.5, 0.3774], ["Si", 0.1667, 0.8333, 0.3774], ["Si", 0.0, 0.0, 0.3774], ["Si", 0.1667, 0.3333, 0.3774], ["Si", 0.3333, 0.6667, 0.3774], ["Si", 0.3333, 0.1667, 0.3774], ["Si", 0.5, 0.5, 0.3774], ["Si", 0.6667, 0.8333, 0.3774], ["Si", 0.5, 1.0, 0.3774], ["Si", 0.6667, 0.3333, 0.3774], ["Si", 0.8333, 0.6667, 0.3774], ["Si", 0.8333, 0.1667, 0.3774], ["C", 0.1667, 0.6667, 0.3637], ["C", 0.3333, 0.0, 0.3637], ["C", 0.1667, 0.1667, 0.3637], ["C", 0.3333, 0.5, 0.3637], ["C", 0.5, 0.8333, 0.3637], ["C", 0.5, 0.3333, 0.3637], ["C", 0.6667, 0.6667, 0.3637], ["C", 0.8333, 0.0, 0.3637], ["C", 0.6667, 0.1667, 0.3637], ["C", 0.8333, 0.5, 0.3637], ["C", 0.0, 0.8333, 0.3637], ["C", 0.0, 0.3333, 0.3637], ["H", 0.1667, 0.6667, 0.3404], ["H", 0.3333, 0.0, 0.3404], ["H", 0.1667, 0.1667, 0.3404], ["H", 0.3333, 0.5, 0.3404], ["H", 0.5, 0.8333, 0.3404], ["H", 0.5, 0.3333, 0.3404], ["H", 0.6667, 0.6667, 0.3404], ["H", 0.8333, 0.0, 0.3404], ["H", 0.6667, 0.1667, 0.3404], ["H", 0.8333, 0.5, 0.3404], ["H", 0.0, 0.8333, 0.3404], ["H", 0.0, 0.3333, 0.3404], ["Si", 0.001, 0.5028, 0.0001], ["Si", 0.1635, 0.8325, 0.9987], ["Si", 0.0077, 0.0057, 0.9999], ["Si", 0.1689, 0.3352, 0.9992], ["Si", 0.333, 0.6687, 0.9976], ["Si", 0.3376, 0.1689, 0.9995], ["Si", 0.502, 0.5008, 0.0008], ["Si", 0.6635, 0.8335, 0.0034], ["Si", 0.4977, 0.0041, 0.9973], ["Si", 0.6742, 0.3437, 0.9998], ["Si", 0.8324, 0.682, 0.0007], ["Si", 0.8303, 0.1624, 0.9985], ["C", 0.1683, 0.6684, 0.0132], ["C", 0.3318, 0.9995, 0.013], ["C", 0.1713, 0.1711, 0.0137], ["C", 0.334, 0.5032, 0.0131], ["C", 0.4972, 0.8373, 0.0127], ["C", 0.5032, 0.3348, 0.014], ["C", 0.6638, 0.6682, 0.0156], ["C", 0.836, 0.0007, 0.0137], ["C", 0.6671, 0.1694, 0.0123], ["C", 0.8373, 0.5113, 0.0135], ["C", 0.0028, 0.8389, 0.0143], ["C", 0.9981, 0.3318, 0.0127], ["Si", 0.1673, 0.6671, 0.0543], ["Si", 0.3331, 0.9997, 0.0542], ["Si", 0.1677, 0.1674, 0.0546], ["Si", 0.333, 0.5007, 0.0543], ["Si", 0.4991, 0.8339, 0.0544], ["Si", 0.5004, 0.3331, 0.0548], ["Si", 0.6661, 0.6667, 0.0558], ["Si", 0.8338, 0.0001, 0.0549], ["Si", 0.6665, 0.167, 0.054], ["Si", 0.8341, 0.5022, 0.0546], ["Si", 0.001, 0.8344, 0.0549], ["Si", 0.9995, 0.3327, 0.0542], ["C", 0.1667, 0.5, 0.0684], ["C", 0.3333, 0.8333, 0.0684], ["C", 0.1667, 1.0, 0.0684], ["C", 0.3333, 0.3333, 0.0684], ["C", 0.5, 0.6667, 0.0684], ["C", 0.5, 0.1667, 0.0684], ["C", 0.6667, 0.5, 0.0684], ["C", 0.8333, 0.8333, 0.0684], ["C", 0.6667, 1.0, 0.0684], ["C", 0.8333, 0.3333, 0.0684], ["C", 0.0, 0.6667, 0.0684], ["C", 0.0, 0.1667, 0.0684], ["Si", 0.1667, 0.5, 0.1096], ["Si", 0.3333, 0.8333, 0.1096], ["Si", 0.1667, 1.0, 0.1096], ["Si", 0.3333, 0.3333, 0.1096], ["Si", 0.5, 0.6667, 0.1096], ["Si", 0.5, 0.1667, 0.1096], ["Si", 0.6667, 0.5, 0.1096], ["Si", 0.8333, 0.8333, 0.1096], ["Si", 0.6667, 1.0, 0.1096], ["Si", 0.8333, 0.3333, 0.1096], ["Si", 0.0, 0.6667, 0.1096], ["Si", 0.0, 0.1667, 0.1096], ["C", 0.1667, 0.6667, 0.1234], ["C", 0.3333, 0.0, 0.1234], ["C", 0.1667, 0.1667, 0.1234], ["C", 0.3333, 0.5, 0.1234], ["C", 0.5, 0.8333, 0.1234], ["C", 0.5, 0.3333, 0.1234], ["C", 0.6667, 0.6667, 0.1234], ["C", 0.8333, 0.0, 0.1234], ["C", 0.6667, 0.1667, 0.1234], ["C", 0.8333, 0.5, 0.1234], ["C", 0.0, 0.8333, 0.1234], ["C", 0.0, 0.3333, 0.1234], ["Si", 0.1667, 0.6667, 0.1645], ["Si", 0.3333, 0.0, 0.1645], ["Si", 0.1667, 0.1667, 0.1645], ["Si", 0.3333, 0.5, 0.1645], ["Si", 0.5, 0.8333, 0.1645], ["Si", 0.5, 0.3333, 0.1645], ["Si", 0.6667, 0.6667, 0.1645], ["Si", 0.8333, 0.0, 0.1645], ["Si", 0.6667, 0.1667, 0.1645], ["Si", 0.8333, 0.5, 0.1645], ["Si", 0.0, 0.8333, 0.1645], ["Si", 0.0, 0.3333, 0.1645], ["C", 1.0, 0.5, 0.1781], ["C", 0.1667, 0.8333, 0.1781], ["C", 0.0, 0.0, 0.1781], ["C", 0.1667, 0.3333, 0.1781], ["C", 0.3333, 0.6667, 0.1781], ["C", 0.3333, 0.1667, 0.1781], ["C", 0.5, 0.5, 0.1781], ["C", 0.6667, 0.8333, 0.1781], ["C", 0.5, 1.0, 0.1781], ["C", 0.6667, 0.3333, 0.1781], ["C", 0.8333, 0.6667, 0.1781], ["C", 0.8333, 0.1667, 0.1781], ["Si", 1.0, 0.5, 0.2193], ["Si", 0.1667, 0.8333, 0.2193], ["Si", 0.0, 0.0, 0.2193], ["Si", 0.1667, 0.3333, 0.2193], ["Si", 0.3333, 0.6667, 0.2193], ["Si", 0.3333, 0.1667, 0.2193], ["Si", 0.5, 0.5, 0.2193], ["Si", 0.6667, 0.8333, 0.2193], ["Si", 0.5, 1.0, 0.2193], ["Si", 0.6667, 0.3333, 0.2193], ["Si", 0.8333, 0.6667, 0.2193], ["Si", 0.8333, 0.1667, 0.2193], ["C", 0.1667, 0.6667, 0.233], ["C", 0.3333, 0.0, 0.233], ["C", 0.1667, 0.1667, 0.233], ["C", 0.3333, 0.5, 0.233], ["C", 0.5, 0.8333, 0.233], ["C", 0.5, 0.3333, 0.233], ["C", 0.6667, 0.6667, 0.233], ["C", 0.8333, 0.0, 0.233], ["C", 0.6667, 0.1667, 0.233], ["C", 0.8333, 0.5, 0.233], ["C", 0.0, 0.8333, 0.233], ["C", 0.0, 0.3333, 0.233], ["H", 0.1667, 0.6667, 0.2563], ["H", 0.3333, 0.0, 0.2563], ["H", 0.1667, 0.1667, 0.2563], ["H", 0.3333, 0.5, 0.2563], ["H", 0.5, 0.8333, 0.2563], ["H", 0.5, 0.3333, 0.2563], ["H", 0.6667, 0.6667, 0.2563], ["H", 0.8333, 0.0, 0.2563], ["H", 0.6667, 0.1667, 0.2563], ["H", 0.8333, 0.5, 0.2563], ["H", 0.0, 0.8333, 0.2563], ["H", 0.0, 0.3333, 0.2563], ["O", 0.9207, 0.5951, 0.688], ["O", 0.1877, 0.3905, 0.8086], ["La", 0.5361, 0.0974, 0.7919], ["O", 0.8232, 0.1364, 0.963], ["La", 0.462, 0.2991, 0.729], ["O", 0.7627, 0.0917, 0.7894], ["O", 0.338, 0.675, 0.962], ["O", 0.3185, 0.6327, 0.7107], ["O", 0.0402, 0.7687, 0.7515], ["O", 0.3104, 0.2971, 0.6912], ["O", 0.7726, 0.0126, 0.6886], ["O", 0.6186, 0.7583, 0.9133], ["La", 0.5637, 0.6871, 0.7377], ["O", 0.4963, 0.0034, 0.6344], ["O", 0.8234, 0.7186, 0.9661], ["La", 0.2923, 0.8224, 0.7373], ["O", 0.0839, 0.5154, 0.7593], ["La", 0.1649, 0.3755, 0.8604], ["O", 0.649, 0.341, 0.6313], ["La", 0.0093, 0.1678, 0.6678], ["O", 0.1965, 0.1766, 0.8476], ["O", 0.8623, 0.7061, 0.8886], ["Sm", 0.1912, 0.1632, 0.9317], ["O", 0.1744, 0.344, 0.6329], ["O", 0.681, 0.2832, 0.7146], ["O", 0.4376, 0.2504, 0.805], ["O", 0.326, 0.8508, 0.7917], ["O", 0.8388, 0.176, 0.6338], ["O", 0.9889, 0.4899, 0.6322], ["La", 0.3383, 0.6469, 0.8092], ["O", 0.9995, 0.5003, 0.9648], ["O", 0.4864, 0.0445, 0.8993], ["O", 0.5646, 0.1106, 0.8393], ["Sm", 0.5448, 0.2131, 0.9332], ["O", 0.046, 0.9764, 0.693], ["La", 0.779, 0.0956, 0.7352], ["O", 0.1855, 0.3533, 0.9084], ["O", 0.014, 0.3655, 0.6942], ["O", 0.5392, 0.9155, 0.7395], ["La", 0.1452, 0.6289, 0.6687], ["La", 0.0026, 0.9568, 0.8713], ["O", 0.4886, 0.0062, 0.9618], ["La", 0.9472, 0.3454, 0.799], ["La", 0.7051, 0.0879, 0.8725], ["O", 0.8397, 0.7131, 0.8195], ["La", 0.7883, 0.3373, 0.6665], ["O", 0.9296, 0.0657, 0.9072], ["O", 0.5879, 0.6519, 0.6864], ["O", 0.5733, 0.7004, 0.7943], ["O", 0.3462, 0.1697, 0.9641], ["La", 0.4325, 0.2146, 0.8625], ["O", 0.6299, 0.4518, 0.8519], ["La", 0.8879, 0.5118, 0.8645], ["O", 0.0135, 0.014, 0.9644], ["Sm", 0.2261, 0.2206, 0.7922], ["O", 0.0636, 0.5908, 0.9043], ["Sm", 0.7956, 0.9134, 0.9429], ["O", 0.8211, 0.6534, 0.6307], ["O", 0.0102, 0.9959, 0.6333], ["O", 0.7662, 0.3297, 0.9056], ["O", 0.3893, 0.597, 0.8556], ["O", 0.2943, 0.079, 0.7486], ["La", 0.0714, 0.7817, 0.8008], ["O", 0.9127, 0.296, 0.8526], ["O", 0.6695, 0.8223, 0.6333], ["La", 0.6405, 0.6761, 0.8661], ["O", 0.7703, 0.9207, 0.8492], ["O", 0.0433, 0.9913, 0.794], ["O", 0.8021, 0.8869, 0.7493], ["O", 0.695, 0.3652, 0.9647], ["O", 0.0685, 0.5856, 0.8266], ["La", 0.5394, 0.8714, 0.6693], ["O", 0.3472, 0.2103, 0.6312], ["La", 0.8701, 0.518, 0.7363], ["Sm", 0.7974, 0.9005, 0.7997], ["O", 0.6643, 0.5346, 0.7462], ["O", 0.5175, 0.5064, 0.9661], ["O", 0.1471, 0.8192, 0.9634], ["O", 0.1734, 0.334, 0.9637], ["La", 0.4133, 0.4652, 0.6554], ["O", 0.046, 0.1915, 0.7498], ["O", 0.4256, 0.3055, 0.9094], ["O", 0.18, 0.9869, 0.9033], ["La", 0.9777, 0.3311, 0.9305], ["O", 0.3137, 0.8756, 0.6881], ["O", 0.1598, 0.8222, 0.6336], ["La", 0.4054, 0.5401, 0.9305], ["Sm", 0.177, 0.4147, 0.7313], ["La", 0.8346, 0.7739, 0.6697], ["O", 0.755, 0.3744, 0.784], ["La", 0.2877, 0.8458, 0.9245], ["O", 0.364, 0.4194, 0.7561], ["Sm", 0.0435, 0.9795, 0.7412], ["La", 0.88, 0.5915, 0.9342], ["O", 0.3462, 0.6592, 0.6349], ["La", 0.253, 0.0259, 0.6642], ["La", 0.6322, 0.4972, 0.7994]]}, "structure_after_r2scan": {"lattice_angstrom": [[9.228, 5.328, 0.0], [-9.228, 5.328, 0.0], [0.0, 0.0, 45.927]], "sites_fractional": [["Si", 0.9945, 0.494, 0.5965], ["Si", 0.1626, 0.8288, 0.5973], ["Si", 0.9987, 0.9951, 0.597], ["Si", 0.1613, 0.3303, 0.5972], ["Si", 0.3359, 0.668, 0.5983], ["Si", 0.3319, 0.1742, 0.5966], ["Si", 0.5023, 0.5006, 0.5864], ["Si", 0.6657, 0.8316, 0.598], ["Si", 0.4987, 0.0017, 0.5995], ["Si", 0.6642, 0.3341, 0.5966], ["Si", 0.8329, 0.6614, 0.5957], ["Si", 0.832, 0.1654, 0.5981], ["C", 0.1666, 0.6635, 0.584], ["C", 0.3312, 0.0018, 0.5849], ["C", 0.1631, 0.1659, 0.5829], ["C", 0.3323, 0.499, 0.5836], ["C", 0.4997, 0.8344, 0.5843], ["C", 0.4994, 0.3328, 0.5811], ["C", 0.6681, 0.6681, 0.5819], ["C", 0.832, 0.998, 0.584], ["C", 0.6649, 0.1659, 0.5841], ["C", 0.8313, 0.4966, 0.5819], ["C", 0.9987, 0.8301, 0.5826], ["C", 0.9981, 0.3306, 0.5828], ["Si", 0.1669, 0.6665, 0.5426], ["Si", 0.3327, 0.0001, 0.5429], ["Si", 0.165, 0.1657, 0.5421], ["Si", 0.3322, 0.4998, 0.5411], ["Si", 0.5, 0.8345, 0.5428], ["Si", 0.5001, 0.3323, 0.5403], ["Si", 0.6679, 0.668, 0.5407], ["Si", 0.8329, 0.0, 0.5427], ["Si", 0.6668, 0.1663, 0.5428], ["Si", 0.8336, 0.4991, 0.5417], ["Si", 0.0003, 0.8328, 0.542], ["Si", 0.9989, 0.3319, 0.5421], ["C", 0.1667, 0.5, 0.5283], ["C", 0.3333, 0.8333, 0.5283], ["C", 0.1667, 1.0, 0.5283], ["C", 0.3333, 0.3333, 0.5283], ["C", 0.5, 0.6667, 0.5283], ["C", 0.5, 0.1667, 0.5283], ["C", 0.6667, 0.5, 0.5283], ["C", 0.8333, 0.8333, 0.5283], ["C", 0.6667, 1.0, 0.5283], ["C", 0.8333, 0.3333, 0.5283], ["C", 0.0, 0.6667, 0.5283], ["C", 0.0, 0.1667, 0.5283], ["Si", 0.1667, 0.5, 0.487], ["Si", 0.3333, 0.8333, 0.487], ["Si", 0.1667, 1.0, 0.487], ["Si", 0.3333, 0.3333, 0.487], ["Si", 0.5, 0.6667, 0.487], ["Si", 0.5, 0.1667, 0.487], ["Si", 0.6667, 0.5, 0.487], ["Si", 0.8333, 0.8333, 0.487], ["Si", 0.6667, 1.0, 0.487], ["Si", 0.8333, 0.3333, 0.487], ["Si", 0.0, 0.6667, 0.487], ["Si", 0.0, 0.1667, 0.487], ["C", 0.1667, 0.6667, 0.4733], ["C", 0.3333, 0.0, 0.4733], ["C", 0.1667, 0.1667, 0.4733], ["C", 0.3333, 0.5, 0.4733], ["C", 0.5, 0.8333, 0.4733], ["C", 0.5, 0.3333, 0.4733], ["C", 0.6667, 0.6667, 0.4733], ["C", 0.8333, 0.0, 0.4733], ["C", 0.6667, 0.1667, 0.4733], ["C", 0.8333, 0.5, 0.4733], ["C", 0.0, 0.8333, 0.4733], ["C", 0.0, 0.3333, 0.4733], ["Si", 0.1667, 0.6667, 0.4322], ["Si", 0.3333, 0.0, 0.4322], ["Si", 0.1667, 0.1667, 0.4322], ["Si", 0.3333, 0.5, 0.4322], ["Si", 0.5, 0.8333, 0.4322], ["Si", 0.5, 0.3333, 0.4322], ["Si", 0.6667, 0.6667, 0.4322], ["Si", 0.8333, 0.0, 0.4322], ["Si", 0.6667, 0.1667, 0.4322], ["Si", 0.8333, 0.5, 0.4322], ["Si", 0.0, 0.8333, 0.4322], ["Si", 0.0, 0.3333, 0.4322], ["C", 1.0, 0.5, 0.4186], ["C", 0.1667, 0.8333, 0.4186], ["C", 0.0, 0.0, 0.4186], ["C", 0.1667, 0.3333, 0.4186], ["C", 0.3333, 0.6667, 0.4186], ["C", 0.3333, 0.1667, 0.4186], ["C", 0.5, 0.5, 0.4186], ["C", 0.6667, 0.8333, 0.4186], ["C", 0.5, 1.0, 0.4186], ["C", 0.6667, 0.3333, 0.4186], ["C", 0.8333, 0.6667, 0.4186], ["C", 0.8333, 0.1667, 0.4186], ["Si", 1.0, 0.5, 0.3774], ["Si", 0.1667, 0.8333, 0.3774], ["Si", 0.0, 0.0, 0.3774], ["Si", 0.1667, 0.3333, 0.3774], ["Si", 0.3333, 0.6667, 0.3774], ["Si", 0.3333, 0.1667, 0.3774], ["Si", 0.5, 0.5, 0.3774], ["Si", 0.6667, 0.8333, 0.3774], ["Si", 0.5, 1.0, 0.3774], ["Si", 0.6667, 0.3333, 0.3774], ["Si", 0.8333, 0.6667, 0.3774], ["Si", 0.8333, 0.1667, 0.3774], ["C", 0.1667, 0.6667, 0.3637], ["C", 0.3333, 0.0, 0.3637], ["C", 0.1667, 0.1667, 0.3637], ["C", 0.3333, 0.5, 0.3637], ["C", 0.5, 0.8333, 0.3637], ["C", 0.5, 0.3333, 0.3637], ["C", 0.6667, 0.6667, 0.3637], ["C", 0.8333, 0.0, 0.3637], ["C", 0.6667, 0.1667, 0.3637], ["C", 0.8333, 0.5, 0.3637], ["C", 0.0, 0.8333, 0.3637], ["C", 0.0, 0.3333, 0.3637], ["H", 0.1667, 0.6667, 0.3404], ["H", 0.3333, 0.0, 0.3404], ["H", 0.1667, 0.1667, 0.3404], ["H", 0.3333, 0.5, 0.3404], ["H", 0.5, 0.8333, 0.3404], ["H", 0.5, 0.3333, 0.3404], ["H", 0.6667, 0.6667, 0.3404], ["H", 0.8333, 0.0, 0.3404], ["H", 0.6667, 0.1667, 0.3404], ["H", 0.8333, 0.5, 0.3404], ["H", 0.0, 0.8333, 0.3404], ["H", 0.0, 0.3333, 0.3404], ["Si", 0.0015, 0.5002, 0.0005], ["Si", 0.1629, 0.8296, 0.9986], ["Si", 0.0082, 0.0031, 0.0], ["Si", 0.1685, 0.333, 0.999], ["Si", 0.3319, 0.6647, 0.9978], ["Si", 0.3375, 0.1668, 0.9995], ["Si", 0.4996, 0.4978, 0.0009], ["Si", 0.6636, 0.8317, 0.0096], ["Si", 0.4971, 0.0026, 0.9977], ["Si", 0.6748, 0.3443, 0.9996], ["Si", 0.8323, 0.6803, 0.001], ["Si", 0.8286, 0.1621, 0.9984], ["C", 0.1687, 0.6667, 0.0133], ["C", 0.3311, 0.9971, 0.013], ["C", 0.1709, 0.1691, 0.0137], ["C", 0.3332, 0.5009, 0.0133], ["C", 0.4977, 0.8352, 0.0126], ["C", 0.5031, 0.3337, 0.0139], ["C", 0.6627, 0.6653, 0.0159], ["C", 0.8347, 0.9989, 0.0133], ["C", 0.6663, 0.1688, 0.0122], ["C", 0.8379, 0.5105, 0.0136], ["C", 0.0027, 0.8369, 0.0144], ["C", 0.9975, 0.3292, 0.0128], ["Si", 0.167, 0.6664, 0.0542], ["Si", 0.3328, 0.9996, 0.0541], ["Si", 0.1681, 0.167, 0.0545], ["Si", 0.3323, 0.4995, 0.0543], ["Si", 0.4983, 0.8334, 0.0553], ["Si", 0.5, 0.3326, 0.0546], ["Si", 0.6659, 0.6654, 0.0565], ["Si", 0.8344, 0.0004, 0.0556], ["Si", 0.6663, 0.1676, 0.0538], ["Si", 0.8346, 0.5024, 0.0545], ["Si", 0.0016, 0.834, 0.0549], ["Si", 0.9992, 0.3324, 0.0541], ["C", 0.1667, 0.5, 0.0684], ["C", 0.3333, 0.8333, 0.0684], ["C", 0.1667, 1.0, 0.0684], ["C", 0.3333, 0.3333, 0.0684], ["C", 0.5, 0.6667, 0.0684], ["C", 0.5, 0.1667, 0.0684], ["C", 0.6667, 0.5, 0.0684], ["C", 0.8333, 0.8333, 0.0684], ["C", 0.6667, 1.0, 0.0684], ["C", 0.8333, 0.3333, 0.0684], ["C", 0.0, 0.6667, 0.0684], ["C", 0.0, 0.1667, 0.0684], ["Si", 0.1667, 0.5, 0.1096], ["Si", 0.3333, 0.8333, 0.1096], ["Si", 0.1667, 1.0, 0.1096], ["Si", 0.3333, 0.3333, 0.1096], ["Si", 0.5, 0.6667, 0.1096], ["Si", 0.5, 0.1667, 0.1096], ["Si", 0.6667, 0.5, 0.1096], ["Si", 0.8333, 0.8333, 0.1096], ["Si", 0.6667, 1.0, 0.1096], ["Si", 0.8333, 0.3333, 0.1096], ["Si", 0.0, 0.6667, 0.1096], ["Si", 0.0, 0.1667, 0.1096], ["C", 0.1667, 0.6667, 0.1234], ["C", 0.3333, 0.0, 0.1234], ["C", 0.1667, 0.1667, 0.1234], ["C", 0.3333, 0.5, 0.1234], ["C", 0.5, 0.8333, 0.1234], ["C", 0.5, 0.3333, 0.1234], ["C", 0.6667, 0.6667, 0.1234], ["C", 0.8333, 0.0, 0.1234], ["C", 0.6667, 0.1667, 0.1234], ["C", 0.8333, 0.5, 0.1234], ["C", 0.0, 0.8333, 0.1234], ["C", 0.0, 0.3333, 0.1234], ["Si", 0.1667, 0.6667, 0.1645], ["Si", 0.3333, 0.0, 0.1645], ["Si", 0.1667, 0.1667, 0.1645], ["Si", 0.3333, 0.5, 0.1645], ["Si", 0.5, 0.8333, 0.1645], ["Si", 0.5, 0.3333, 0.1645], ["Si", 0.6667, 0.6667, 0.1645], ["Si", 0.8333, 0.0, 0.1645], ["Si", 0.6667, 0.1667, 0.1645], ["Si", 0.8333, 0.5, 0.1645], ["Si", 0.0, 0.8333, 0.1645], ["Si", 0.0, 0.3333, 0.1645], ["C", 1.0, 0.5, 0.1781], ["C", 0.1667, 0.8333, 0.1781], ["C", 0.0, 0.0, 0.1781], ["C", 0.1667, 0.3333, 0.1781], ["C", 0.3333, 0.6667, 0.1781], ["C", 0.3333, 0.1667, 0.1781], ["C", 0.5, 0.5, 0.1781], ["C", 0.6667, 0.8333, 0.1781], ["C", 0.5, 1.0, 0.1781], ["C", 0.6667, 0.3333, 0.1781], ["C", 0.8333, 0.6667, 0.1781], ["C", 0.8333, 0.1667, 0.1781], ["Si", 1.0, 0.5, 0.2193], ["Si", 0.1667, 0.8333, 0.2193], ["Si", 0.0, 0.0, 0.2193], ["Si", 0.1667, 0.3333, 0.2193], ["Si", 0.3333, 0.6667, 0.2193], ["Si", 0.3333, 0.1667, 0.2193], ["Si", 0.5, 0.5, 0.2193], ["Si", 0.6667, 0.8333, 0.2193], ["Si", 0.5, 1.0, 0.2193], ["Si", 0.6667, 0.3333, 0.2193], ["Si", 0.8333, 0.6667, 0.2193], ["Si", 0.8333, 0.1667, 0.2193], ["C", 0.1667, 0.6667, 0.233], ["C", 0.3333, 0.0, 0.233], ["C", 0.1667, 0.1667, 0.233], ["C", 0.3333, 0.5, 0.233], ["C", 0.5, 0.8333, 0.233], ["C", 0.5, 0.3333, 0.233], ["C", 0.6667, 0.6667, 0.233], ["C", 0.8333, 0.0, 0.233], ["C", 0.6667, 0.1667, 0.233], ["C", 0.8333, 0.5, 0.233], ["C", 0.0, 0.8333, 0.233], ["C", 0.0, 0.3333, 0.233], ["H", 0.1667, 0.6667, 0.2563], ["H", 0.3333, 0.0, 0.2563], ["H", 0.1667, 0.1667, 0.2563], ["H", 0.3333, 0.5, 0.2563], ["H", 0.5, 0.8333, 0.2563], ["H", 0.5, 0.3333, 0.2563], ["H", 0.6667, 0.6667, 0.2563], ["H", 0.8333, 0.0, 0.2563], ["H", 0.6667, 0.1667, 0.2563], ["H", 0.8333, 0.5, 0.2563], ["H", 0.0, 0.8333, 0.2563], ["H", 0.0, 0.3333, 0.2563], ["O", 0.9126, 0.5707, 0.6872], ["O", 0.1767, 0.3517, 0.8074], ["La", 0.5152, 0.0511, 0.7913], ["O", 0.8178, 0.1318, 0.963], ["La", 0.4644, 0.2807, 0.7282], ["O", 0.7529, 0.0782, 0.7854], ["O", 0.341, 0.6713, 0.9623], ["O", 0.2993, 0.5954, 0.7005], ["O", 0.0443, 0.7387, 0.7476], ["O", 0.2974, 0.2921, 0.692], ["O", 0.7773, 0.9782, 0.6864], ["O", 0.6033, 0.7449, 0.9117], ["La", 0.5776, 0.6647, 0.7374], ["O", 0.4936, 0.9989, 0.6351], ["O", 0.8172, 0.7178, 0.9667], ["La", 0.2867, 0.7769, 0.7357], ["O", 0.1318, 0.5236, 0.7597], ["La", 0.168, 0.3492, 0.8589], ["O", 0.644, 0.3377, 0.6313], ["La", 0.01, 0.1555, 0.6668], ["O", 0.2021, 0.1471, 0.8464], ["O", 0.8585, 0.6853, 0.8908], ["Sm", 0.1866, 0.1445, 0.9299], ["O", 0.1687, 0.3422, 0.6327], ["O", 0.6704, 0.2518, 0.7153], ["O", 0.4591, 0.234, 0.804], ["O", 0.323, 0.8173, 0.7893], ["O", 0.8372, 0.1696, 0.6337], ["O", 0.9801, 0.4788, 0.6315], ["La", 0.3321, 0.6058, 0.805], ["O", 0.0021, 0.4954, 0.9653], ["O", 0.4918, 0.0261, 0.8992], ["O", 0.5541, 0.0692, 0.8385], ["Sm", 0.5532, 0.2072, 0.9329], ["O", 0.0554, 0.9652, 0.6905], ["La", 0.7825, 0.0751, 0.7318], ["O", 0.183, 0.3415, 0.9078], ["O", 0.9723, 0.3116, 0.6995], ["O", 0.5381, 0.8753, 0.7314], ["La", 0.1406, 0.6265, 0.666], ["La", 0.0035, 0.9247, 0.8686], ["O", 0.4883, 0.9969, 0.9623], ["La", 0.9496, 0.3202, 0.7988], ["La", 0.7067, 0.0658, 0.8723], ["O", 0.8477, 0.6992, 0.8247], ["La", 0.7819, 0.3226, 0.6657], ["O", 0.9309, 0.0425, 0.9061], ["O", 0.5881, 0.63, 0.6861], ["O", 0.5831, 0.681, 0.793], ["O", 0.3481, 0.1665, 0.9642], ["La", 0.4401, 0.1933, 0.8616], ["O", 0.6383, 0.428, 0.8522], ["La", 0.8917, 0.4905, 0.865], ["O", 0.0098, 0.0091, 0.9648], ["Sm", 0.2311, 0.1846, 0.7923], ["O", 0.0672, 0.5753, 0.9055], ["Sm", 0.7888, 0.9081, 0.9415], ["O", 0.8195, 0.6489, 0.6301], ["O", 0.0063, 0.9892, 0.6324], ["O", 0.7726, 0.3087, 0.9039], ["O", 0.3946, 0.5537, 0.8513], ["O", 0.3021, 0.0717, 0.7507], ["La", 0.051, 0.7174, 0.7986], ["O", 0.9113, 0.2709, 0.8503], ["O", 0.6623, 0.8109, 0.6329], ["La", 0.6392, 0.6524, 0.8661], ["O", 0.7713, 0.9019, 0.8497], ["O", 0.0447, 0.9509, 0.7935], ["O", 0.8036, 0.8604, 0.7477], ["O", 0.701, 0.3705, 0.9647], ["O", 0.0931, 0.5611, 0.829], ["La", 0.5325, 0.8548, 0.6704], ["O", 0.3434, 0.2121, 0.6312], ["La", 0.8759, 0.4908, 0.7347], ["Sm", 0.8031, 0.8865, 0.7994], ["O", 0.6686, 0.5008, 0.7459], ["O", 0.5177, 0.508, 0.9662], ["O", 0.1431, 0.8121, 0.9633], ["O", 0.1747, 0.3319, 0.9636], ["La", 0.4029, 0.4599, 0.6569], ["O", 0.0403, 0.1652, 0.7512], ["O", 0.4243, 0.2901, 0.9075], ["O", 0.1776, 0.9574, 0.9026], ["La", 0.9821, 0.3302, 0.9305], ["O", 0.31, 0.8635, 0.6881], ["O", 0.1561, 0.8173, 0.6329], ["La", 0.3981, 0.5271, 0.9304], ["Sm", 0.1818, 0.3864, 0.7294], ["La", 0.8331, 0.7705, 0.6687], ["O", 0.8418, 0.4578, 0.7884], ["La", 0.2957, 0.8341, 0.9248], ["O", 0.3745, 0.4079, 0.7565], ["Sm", 0.0487, 0.9528, 0.7399], ["La", 0.8998, 0.6055, 0.9359], ["O", 0.3437, 0.6566, 0.634], ["La", 0.262, 0.0186, 0.6627], ["La", 0.6419, 0.4827, 0.8002]]}, "definitions": "The barrier for holes is the channel's valence edge less the insulator's, and that for electrons is the insulator's conduction edge less the channel's. By our own rule, the glass's valence edge passes over one filled level for every 20 anions, which in oxides usually puts it 0.2 to 0.7 eV under the highest, and with nitrogen can put it further. Its conduction edge passes over up to as many empty levels that are spread over fewer than ten atoms.", "notes_on_the_results": {"caveats": ["Half or more of this design's stacks partly crystallised, so its mean barriers aren't those of a wholly amorphous insulator."]}, "run_times": ["r²SCAN and HSE06 on the channel's crystal in our DFT code (8 atoms): 8 s on 16 vCPUs (Intel Xeon).", "melt, quench and vibrations of the glass with PET-MAD, 6 runs (90 atoms): 1,674 to 1,742 s each on 4 vCPUs (AMD EPYC).", "r²SCAN relaxation of the glass in our DFT code, 6 runs (90 atoms): 443 to 1,576 s each on 16 vCPUs (AMD EPYC, Intel Xeon).", "levels of the glass in our DFT code, once with HSE06 and twice with dielectric-dependent PBE0, 6 runs (90 atoms): 306 to 807 s each on 16 vCPUs (AMD EPYC, Intel Xeon).", "melt and quench of the insulator on the channel with PET-MAD, 10 runs (265 atoms): 685 to 6,556 s each on 16 vCPUs (AMD EPYC, Intel Xeon).", "r²SCAN relaxation of the stack in our DFT code, 10 runs (361 atoms): 287 to 1,884 s each on 16 vCPUs (AMD EPYC, Intel Xeon)."]}